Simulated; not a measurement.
{"formula": "ScCo6Ge4", "space_group": "P-6m2", "property": "surface energy and work function", "of": {"face": "(1 0 -1 0)", "terminations": ["half a plane of Sc, with Co at 0.39 Å beneath it as cut", "half a plane of Sc, with 2 Co at 1.23 Å beneath it as cut"]}, "method": {"name": "r²SCAN on a slab", "program": "dft", "known_error": "In our r²SCAN tests on four faces of Fe and Ni, work functions were 0.25 to 1.0 eV too low, and Fe's mean surface energy matched measurement; other magnets' are untested."}, "notes": ["The slab was started in the crystal's magnetic order, and no other was tried at the face.", "The surface stress is rough: in our test on one face of a metal, it went from 0.8 to 1.9 N/m with the mesh and the thickness.", "The moments are sizes, for each element's outermost atoms, however deep those lie. Each is within a sphere whose radius is about 0.4 of its atom's shortest bond, so a change in that bond at the face changes the value by that alone.", "The cut leaves half of one plane on each side, and a face that ends in a whole plane can have very different values.", "The slab's two sides differ, so its energy and stress are their means, and any pair of numbers is in the order of the terminations.", "The slab is bare and stoichiometric. A learned potential (PET-OMat) chose its cut and starting positions, from which r²SCAN relaxed it, with its middle held. A reconstruction may have been missed, and no other thickness was tried.", "The remaining notes are on the crystal's structure and ground state.", "r²SCAN puts the magnetic metals Cr, Fe and Co too low in energy beside many of their compounds, so one that has been made can seem unstable, most of all where that element is among its competing phases.", "r²SCAN can give a metal moments that are too large, or that the real one lacks, and can choose the wrong order."], "caution": "The crystal's structure or ground state is in some doubt; see the notes after the results.", "structure": {"cell": {"a": 6.706, "c": 3.645}, "sites": [["Sc", "1a", 0, 0, 0], ["Co", "3j", 0.5375, 0.4625, 0], ["Co", "3k", 0.206, 0.794, 0.5], ["Ge", "1c", "1/3", "2/3", 0], ["Ge", "3k", 0.8106, 0.1894, 0.5]], "relaxed_in": "r²SCAN", "starting_structure": "a calculated one, made by putting other elements into a structure from the Materials Project or the Crystallography Open Database and relaxing it with the learned potential PET-OMat", "slab": {"atoms": 44, "thickness_A": 11.6, "surface_cell": {"a": 3.65, "b": 13.43, "gamma": 90.0}}}, "values": {"mean_surface_energy_J_per_m2": 1.92, "work_function_eV": [3.86, 3.85], "mean_tensile_surface_stress_averaged_over_directions_N_per_m": -0.5, "outer_atoms_move_out_from_slab_middle_A": [{"Sc": -0.54}, {"Sc": -0.42}], "moment_within_spheres_of_topmost_atoms_μB": [{"Co": 1.26}, {"Co": 1.41}], "their_moment_within_spheres_in_the_crystal_μB": [{"Co": 0.53}, {"Co": 0.9}]}, "ground_state": {"method": "r²SCAN", "program": "dft", "energy_above_hull_meV_per_atom": 49, "magnetic_order": "antiferromagnetic"}, "notes_on_the_results": {"notes": ["The cut breaks 16.3 Co–Co (2.75 Å), 12.3 Co–Ge (2.30 to 2.38 Å), 12.3 Sc–Co (2.96 to 3.03 Å) and 12.3 Sc–Ge (2.86 Å) bonds per nm², for the two new faces together.", "Another cut of this face gives 1.84 J/m², as the mean of its two sides.", "The remaining notes are on the crystal's structure and ground state.", "In its magnetic order, a distortion shifts atoms by up to 0.03 Å, which is averaged out in the structure that is given."]}, "run_times": {"this_property": ["The learned potential PET-OMat, first guess at the structure, which DFT may not use (22 atoms): 10 s on 4 vCPUs (Intel Xeon).", "The learned potential PET-OMat, screening and relaxations of candidate slabs, 3 runs (at most 96 atoms): from 39 s (1 face) to 2.9 min (6 faces) on 16 vCPUs, summing to 4.9 min.", "r²SCAN relaxation in a fixed cell, 5 runs (spin-polarised, cell with vacuum): from 2.9 min (44 atoms, 30 k-points, 6 steps) to 73 min (88 atoms, 15 k-points, 12 steps) on 16 vCPUs, summing to 1.8 h.", "r²SCAN single point, 9 runs (spin-polarised): from 74 s (22 atoms, 135 k-points, cell with vacuum) to 43 min (88 atoms, 40 k-points, cell with vacuum) on 16 vCPUs, summing to 90 min.", "Together these used 53 vCPU-hours.", "These runs were for 5 cuts of its faces together."]}}